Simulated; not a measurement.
{"material": "Al(111) on SrVO₃(110) (cubic perovskite structure)", "family": "metal films on ceramics with which they would react", "design": {"metal": "Al(111)", "substrate": "SrVO3(110)"}, "interface": "Al(111) on SrVO₃(110) (cubic perovskite structure)", "metal_structure": "fcc", "model": "A clean film on a clean face, at 0 K. It is strained to a common cell with at least six of its atoms to a layer, and never to a smaller one or a multiple of that, even where the two lattices match, so it usually meets the face at many different sites. The work of adhesion is the work to part them, or twice the metal's surface energy if that is less. The contact angle follows from it by the Young–Dupré equation.", "method": "r²SCAN+rVV10 with PAW at 450 eV, in the DFT code. The learned potential PET-MAD searched for the face's reconstruction and the film's placing, and DFT relaxed the lowest that it found, with the ceramic's lower half held and the film's outer layers rigid. There is no dipole correction. Each material's crystal and surface energy, and an insulator's band edges, were calculated once beforehand, and aren't among this design's timed runs.", "check_against_measurements": {"summary": "This method failed its check. On 45 pairs that would react, changes in the work of adhesion were 1.3 J/m² from those of liquid drops, mostly read at second hand, where 0.45 was allowed and predicting none gives 0.94. Under half of the large changes had the right sign. The drops' works were divided by 0.78, for temperature. A real drop lies on the products of its reaction, while this film lies on the unreacted crystal. The angle was not scored, and the height and any barrier are unchecked.", "properties": {}}, "warnings": ["This face is polar, so half of its outermost plane was moved to the slab's other side. A real one may be compensated otherwise."], "caution": "Some of these results are doubtful; see the notes after them.", "work_of_adhesion_J_per_m2": 1.27, "work_to_part_J_per_m2": 1.27, "work_to_part_before_sides_relax_J_per_m2": 2.41, "work_to_part_by_PET_MAD_J_per_m2": 1.0, "given_back_as_sides_relax_J_per_m2": {"film": 0.26, "ceramic": 0.88}, "contact_angle_degrees": 76, "metal_surface_energy_J_per_m2": 1.03, "ceramic_surface_energy_mean_of_both_faces_J_per_m2": 1.66, "first_layer_above_highest_ceramic_atom_angstrom": 1.65, "first_layer_to_nearest_ceramic_atom": {"Al–O": {"least_angstrom": 1.77, "mean_angstrom": 2.57, "film_atoms": 12, "film_atoms_near_the_least": 5, "near_means_within_angstrom": 0.35}, "Al–V": {"least_angstrom": 2.76, "mean_angstrom": 3.63, "film_atoms": 12, "film_atoms_near_the_least": 1, "near_means_within_angstrom": 0.35}, "Al–Sr": {"least_angstrom": 3.24, "mean_angstrom": 3.66, "film_atoms": 12, "film_atoms_near_the_least": 5, "near_means_within_angstrom": 0.35}}, "in_the_top_angstrom_of_a_cell_of_the_bare_face": "1 O", "area_angstrom2": 82.5, "film_principal_strains": [0.0418, -0.043], "angle_as_laid_between_film_shortest_in_plane_bond_and_face_shortest_repeat_degrees": 27.9, "k_mesh": [5, 2, 1], "crystals": ["SrVO₃ is indexed in Pm-3m, with a = 3.818 Å, as DFT relaxed it. It started from the Crystallography Open Database's entry 1512117, which PET-MAD relaxed first."], "structure_relaxed_by_PET_MAD": {"cell_angstrom": [[-5.399, 0.0, 0.0], [0.0, -15.271, 0.0], [0.0, 0.0, 30.529]], "elements": ["O", "O", "O", "O", "V", "V", "V", "V", "O", "O", "O", "O", "Sr", "Sr", "Sr", "Sr", "O", "O", "O", "O", "O", "O", "O", "O", "V", "V", "V", "V", "O", "O", "O", "O", "Sr", "Sr", "Sr", "Sr", "O", "O", "O", "O", "O", "O", "O", "O", "V", "V", "V", "V", "O", "O", "O", "O", "Sr", "Sr", "Sr", "Sr", "O", "O", "O", "O", "O", "O", "O", "O", "V", "V", "V", "V", "O", "O", "O", "O", "Sr", "Sr", "Sr", "Sr", "O", "O", "O", "O", "Al", "Al", "Al", "Al", "Al", "Al", "Al", "Al", "Al", "Al", "Al", "Al", "Al", "Al", "Al", "Al", "Al", "Al", "Al", "Al", "Al", "Al", "Al", "Al", "Al", "Al", "Al", "Al", "Al", "Al", "Al", "Al", "Al", "Al", "Al", "Al", "Al", "Al", "Al", "Al", "Al", "Al", "Al", "Al", "Al", "Al", "Al", "Al"], "positions_angstrom": [[-1.288, -9.543, 5.5], [-1.288, -5.726, 5.5], [-1.288, -1.908, 5.5], [-1.288, -13.361, 5.5], [-2.525, -9.536, 6.653], [-2.525, -5.718, 6.653], [-2.525, -1.9, 6.653], [-2.525, -13.354, 6.653], [-2.823, -11.455, 6.605], [-2.823, -7.637, 6.605], [-2.823, -3.819, 6.605], [-2.823, -0.001, 6.605], [-0.014, -11.45, 6.672], [-0.014, -7.632, 6.672], [-0.014, -3.814, 6.672], [-0.014, -15.267, 6.672], [-1.47, -9.545, 8.088], [-1.47, -5.727, 8.088], [-1.47, -1.909, 8.088], [-1.47, -13.362, 8.088], [-4.181, -9.544, 7.831], [-4.181, -5.727, 7.831], [-4.181, -1.909, 7.831], [-4.181, -13.362, 7.831], [-0.019, -9.545, 9.356], [-0.019, -5.728, 9.356], [-0.019, -1.91, 9.356], [-0.019, -13.363, 9.356], [-0.011, -11.453, 9.327], [-0.011, -7.635, 9.327], [-0.011, -3.817, 9.327], [-0.011, -15.271, 9.327], [-2.765, -11.453, 9.336], [-2.765, -7.636, 9.336], [-2.765, -3.818, 9.336], [-2.765, -15.271, 9.336], [-4.049, -9.545, 10.686], [-4.049, -5.727, 10.686], [-4.049, -1.909, 10.686], [-4.049, -13.362, 10.686], [-1.35, -9.545, 10.686], [-1.35, -5.727, 10.686], [-1.35, -1.909, 10.686], [-1.35, -13.362, 10.686], [-2.71, -9.524, 12.036], [-2.722, -5.748, 12.036], [-2.744, -1.903, 12.046], [-2.732, -13.369, 12.039], [-2.7, -11.439, 12.099], [-2.693, -7.631, 12.034], [-2.711, -3.834, 12.11], [-2.71, -0.003, 12.067], [-0.038, -11.449, 11.979], [-0.034, -7.644, 11.954], [-0.048, -3.811, 11.972], [-0.06, 0.004, 11.986], [-1.368, -9.451, 13.54], [-1.378, -5.81, 13.553], [-1.479, -1.903, 13.577], [-1.448, -13.386, 13.546], [-4.104, -9.455, 13.36], [-4.074, -5.817, 13.437], [-4.153, -1.896, 13.346], [-4.128, -13.376, 13.346], [-5.286, -9.622, 14.689], [-5.356, -5.635, 14.678], [-5.371, -1.869, 14.671], [-5.352, -13.375, 14.658], [-0.071, -11.419, 14.718], [-0.063, -7.646, 15.265], [-0.066, -3.851, 14.756], [-0.068, 0.009, 14.807], [-2.696, -11.474, 14.72], [-2.666, -7.668, 14.76], [-2.754, -3.799, 14.738], [-2.785, -15.265, 14.813], [-3.76, -9.641, 15.92], [-3.901, -5.805, 16.185], [-4.073, -1.99, 16.002], [-4.072, -13.232, 16.006], [-4.485, -17.636, 17.72], [-7.182, -17.674, 18.095], [-6.214, -20.216, 18.101], [-5.027, -22.482, 17.022], [-8.897, -20.263, 17.836], [-7.503, -22.713, 18.301], [-6.268, -25.198, 18.09], [-4.39, -28.049, 17.721], [-9.012, -24.916, 17.697], [-7.101, -27.882, 18.145], [-5.882, -15.172, 18.194], [-8.556, -15.199, 18.34], [-4.585, -16.067, 20.479], [-7.264, -16.032, 20.498], [-5.972, -18.574, 20.408], [-4.651, -21.148, 20.252], [-8.693, -18.577, 20.353], [-7.373, -21.082, 20.465], [-5.997, -23.644, 20.416], [-4.59, -26.196, 20.15], [-8.732, -23.698, 20.481], [-7.298, -26.209, 20.432], [-5.9, -28.742, 20.452], [-8.628, -28.68, 20.409], [-4.621, -14.374, 22.726], [-7.32, -14.374, 22.726], [-5.97, -16.92, 22.726], [-4.621, -19.465, 22.726], [-8.67, -16.92, 22.726], [-7.32, -19.465, 22.726], [-5.97, -22.01, 22.726], [-4.621, -24.555, 22.726], [-8.67, -22.01, 22.726], [-7.32, -24.555, 22.726], [-5.97, -27.101, 22.726], [-8.67, -27.101, 22.726], [-4.621, -17.768, 25.029], [-7.32, -17.768, 25.029], [-5.97, -20.313, 25.029], [-4.621, -22.859, 25.029], [-8.67, -20.313, 25.029], [-7.32, -22.859, 25.029], [-5.97, -25.404, 25.029], [-4.621, -27.949, 25.029], [-8.67, -25.404, 25.029], [-7.32, -27.949, 25.029], [-5.97, -15.223, 25.029], [-8.67, -15.223, 25.029]]}, "structure_relaxed_by_DFT": {"cell_angstrom": [[-5.399, 0.0, 0.0], [0.0, -15.271, 0.0], [0.0, 0.0, 30.529]], "elements": ["O", "O", "O", "O", "V", "V", "V", "V", "O", "O", "O", "O", "Sr", "Sr", "Sr", "Sr", "O", "O", "O", "O", "O", "O", "O", "O", "V", "V", "V", "V", "O", "O", "O", "O", "Sr", "Sr", "Sr", "Sr", "O", "O", "O", "O", "O", "O", "O", "O", "V", "V", "V", "V", "O", "O", "O", "O", "Sr", "Sr", "Sr", "Sr", "O", "O", "O", "O", "O", "O", "O", "O", "V", "V", "V", "V", "O", "O", "O", "O", "Sr", "Sr", "Sr", "Sr", "O", "O", "O", "O", "Al", "Al", "Al", "Al", "Al", "Al", "Al", "Al", "Al", "Al", "Al", "Al", "Al", "Al", "Al", "Al", "Al", "Al", "Al", "Al", "Al", "Al", "Al", "Al", "Al", "Al", "Al", "Al", "Al", "Al", "Al", "Al", "Al", "Al", "Al", "Al", "Al", "Al", "Al", "Al", "Al", "Al", "Al", "Al", "Al", "Al", "Al", "Al"], "positions_angstrom": [[-1.288, -9.543, 5.5], [-1.288, -5.726, 5.5], [-1.288, -1.908, 5.5], [-1.288, -13.361, 5.5], [-2.525, -9.536, 6.653], [-2.525, -5.718, 6.653], [-2.525, -1.9, 6.653], [-2.525, -13.354, 6.653], [-2.823, -11.455, 6.605], [-2.823, -7.637, 6.605], [-2.823, -3.819, 6.605], [-2.823, -0.001, 6.605], [-0.014, -11.45, 6.672], [-0.014, -7.632, 6.672], [-0.014, -3.814, 6.672], [-0.014, -15.267, 6.672], [-1.47, -9.545, 8.088], [-1.47, -5.727, 8.088], [-1.47, -1.909, 8.088], [-1.47, -13.362, 8.088], [-4.181, -9.544, 7.831], [-4.181, -5.727, 7.831], [-4.181, -1.909, 7.831], [-4.181, -13.362, 7.831], [-0.019, -9.545, 9.356], [-0.019, -5.728, 9.356], [-0.019, -1.91, 9.356], [-0.019, -13.363, 9.356], [-0.011, -11.453, 9.327], [-0.011, -7.635, 9.327], [-0.011, -3.817, 9.327], [-0.011, -15.271, 9.327], [-2.765, -11.453, 9.336], [-2.765, -7.636, 9.336], [-2.765, -3.818, 9.336], [-2.765, -15.271, 9.336], [-4.049, -9.545, 10.686], [-4.049, -5.727, 10.686], [-4.049, -1.909, 10.686], [-4.049, -13.362, 10.686], [-1.35, -9.545, 10.686], [-1.35, -5.727, 10.686], [-1.35, -1.909, 10.686], [-1.35, -13.362, 10.686], [-2.69, -9.53, 12.023], [-2.707, -5.744, 12.018], [-2.716, -1.904, 12.034], [-2.707, -13.37, 12.026], [-2.692, -11.445, 12.076], [-2.694, -7.633, 12.02], [-2.702, -3.83, 12.084], [-2.714, -0.001, 12.039], [-0.013, -11.448, 11.985], [-0.01, -7.641, 11.982], [-0.022, -3.809, 11.978], [-0.037, 0.003, 11.995], [-1.364, -9.461, 13.528], [-1.374, -5.793, 13.534], [-1.462, -1.88, 13.543], [-1.437, -13.405, 13.518], [-4.102, -9.475, 13.348], [-4.055, -5.796, 13.431], [-4.139, -1.899, 13.34], [-4.118, -13.373, 13.342], [-5.294, -9.635, 14.69], [-5.377, -5.609, 14.672], [-5.362, -1.868, 14.664], [-5.346, -13.37, 14.652], [-0.06, -11.44, 14.671], [0.022, -7.645, 15.157], [-0.056, -3.825, 14.712], [-0.032, 0.012, 14.805], [-2.697, -11.479, 14.672], [-2.676, -7.662, 14.694], [-2.752, -3.808, 14.696], [-2.785, -15.267, 14.782], [-3.727, -9.651, 15.895], [-3.86, -5.803, 16.168], [-4.067, -2.024, 16.012], [-4.067, -13.203, 16.023], [-4.554, -17.629, 17.699], [-7.232, -17.603, 17.975], [-6.212, -20.149, 17.871], [-4.996, -22.461, 16.907], [-8.874, -20.278, 17.796], [-7.427, -22.732, 18.144], [-6.21, -25.23, 17.906], [-4.494, -27.993, 17.692], [-8.938, -24.99, 17.653], [-7.17, -27.882, 18.012], [-5.957, -15.146, 18.017], [-8.634, -15.16, 18.198], [-4.634, -16.105, 20.294], [-7.312, -16.044, 20.334], [-6.01, -18.598, 20.247], [-4.736, -21.208, 20.07], [-8.737, -18.608, 20.196], [-7.443, -21.069, 20.243], [-6.004, -23.668, 20.278], [-4.626, -26.223, 20.056], [-8.746, -23.698, 20.301], [-7.349, -26.18, 20.263], [-5.906, -28.756, 20.264], [-8.643, -28.688, 20.252], [-4.637, -14.388, 22.562], [-7.337, -14.388, 22.562], [-5.987, -16.934, 22.562], [-4.637, -19.479, 22.562], [-8.687, -16.934, 22.562], [-7.337, -19.479, 22.562], [-5.987, -22.024, 22.562], [-4.637, -24.569, 22.562], [-8.687, -22.024, 22.562], [-7.337, -24.569, 22.562], [-5.987, -27.114, 22.562], [-8.687, -27.114, 22.562], [-4.637, -17.782, 24.865], [-7.337, -17.782, 24.865], [-5.987, -20.327, 24.865], [-4.637, -22.872, 24.865], [-8.687, -20.327, 24.865], [-7.337, -22.872, 24.865], [-5.987, -25.418, 24.865], [-4.637, -27.963, 24.865], [-8.687, -25.418, 24.865], [-7.337, -27.963, 24.865], [-5.987, -15.237, 24.865], [-8.687, -15.237, 24.865]]}, "notes_on_the_results": {"known_limit": "There is no Hubbard U, and no spin unless the metal is a magnet, so the oxide's metal ions at the cut face may be poorly described. ", "warnings": ["The ceramic's top, from which the height is taken, is at its highest O, and 0.30 Å above the bare face's. Of the atoms in its outer 1 Å, 4 of 5 O have risen by 0.14 to 0.40 Å. The rest have kept their heights within 0.1 Å.", "By PET-MAD's energies of known phases, these two would react, by 0.43 eV an atom. This is their contact before any new phase has grown."]}, "run_times": ["search of a film's placings with PET-MAD (128 atoms): 97 s on 16 vCPUs (AMD EPYC).", "r²SCAN+rVV10 relaxation of a slab, 5 runs (48 to 128 atoms): 49 to 655 s each on 16 vCPUs (AMD EPYC, Intel Xeon)."]}